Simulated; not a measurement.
{"formula": "Ca3Pt7B2", "space_group": "R-3m", "property": "plasma frequency and Fermi velocity", "method": {"name": "r²SCAN", "program": "The DFT code and BoltzTraP2 26.3.1", "known_error": "In our tests on 28 metals, its plasma frequencies missed the measured ones by 13% in the median and were mostly too high, most of all in the magnets Fe and FeSn, at 1.7 and 2.6 times the measured."}, "notes": ["BoltzTraP2 interpolated the bands from 826 irreducible k-points. The sums over the Fermi surface are at 300 K, without spin–orbit coupling. The plasma frequency is Drude's, unscreened. All electrons are taken to have one mean free path λ, which isn't calculated. Correlations that make electrons heavier are left out."], "values": {"plasma_frequency_eV": 3.05, "rms_fermi_velocity_1e5_m_per_s": 5.58, "resistivity_times_mean_free_path_1e-16_ohm_m2": 31.8, "lowest_plasma_frequency_eV": 2.6, "highest_plasma_frequency_eV": 3.8, "resistivity_times_mean_free_path_along_best_axis_1e-16_ohm_m2": 22.4, "resistivity_times_mean_free_path_along_worst_axis_1e-16_ohm_m2": 40.1}, "structure": {"cell": {"a": 5.49, "c": 22.737}, "sites": [["Ca", "3a", 0, 0, 0], ["Ca", "6c", 0, 0, 0.144], ["Pt", "3b", 0, 0, 0.5], ["Pt", "18h", 0.1656, 0.8344, 0.3992], ["B", "6c", 0, 0, 0.3316]], "relaxed_in": "r²SCAN", "starting_structure": "a calculated one, made by putting other elements into a structure from the Materials Project or the Crystallography Open Database and relaxing it with the learned potential PET-OMat"}, "ground_state": {"method": "r²SCAN", "program": "dft", "energy_above_hull_meV_per_atom": 0, "magnetic_order": "none"}, "notes_on_the_results": {"notes": ["The plasma frequency is 2.60 eV in the ab plane and 3.80 along c, with a root mean square of 3.05. On their own k-mesh, these sums have 0.19 states per eV and atom at the Fermi level.", "The resistivity times λ is 40.1 × 10⁻¹⁶ Ω m² in the ab plane and 22.4 along c, with a harmonic mean of 31.8."]}, "run_times": {"this_property": ["r²SCAN single point with band energies (12 atoms, 245 k-points, bands at 48 k-points): 27 s on 4 vCPUs (AMD EPYC).", "r²SCAN single point with band energies, 6 runs (12 atoms, 245 k-points): from 12 s (bands at 132 k-points) to 33 s (bands at 826 k-points) on 16 vCPUs, summing to 2.1 min.", "BoltzTraP2, band interpolation and Boltzmann transport, 4 runs (12 atoms): from 4 s (6 bands, 48 irreducible k-points) to 8 s (7 bands, 826 irreducible k-points) on 4 vCPUs (AMD EPYC), summing to 23 s.", "Together these used 36 vCPU-minutes."]}}